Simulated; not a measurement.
{"formula": "K2TiPo3", "space_group": "C2/c", "property": "electric field gradients and quadrupole couplings", "method": {"name": "r²SCAN+rVV10", "program": "dft", "known_error": "In our tests on 74 crystals, 83 quadrupole couplings of various elements lay typically 10% from the measured ones, and within 25% four times in five, though small ones can be far off."}, "notes": ["The gradients are for atoms at rest. Vzz is the tensor's principal value of largest size. A coupling is the size of eQVzz/h, for the isotope's tabulated quadrupole moment Q (Stone, IAEA, INDC(NDS)-0833, 2021). A site's number counts its element's sites in the structure's order.", "Spin–orbit coupling is left out, which can move the gradients at and beside Po. In our tests it moved some heavy elements' by next to nothing, and Bi's in Bi₂Se₃ by over half.", "We haven't compared a gradient at Po1 and Po2 with measurement, so the known error doesn't cover it.", "The remaining notes are on the crystal's structure and ground state.", "Nearly all the compounds of Po from which the hull is built are copies of like elements' compounds, so a missing competing phase is likelier than usual.", "The ground state's two gaps alone don't show whether spin–orbit coupling has inverted the bands.", "Without spin–orbit coupling, the gap in r²SCAN+rVV10 of a compound of Pb, Bi or Po can be far wider than the real one, as it is in PbTe and Bi₂Te₃."], "caution": "Some of these results are doubtful; see the notes after them.", "values": {"sites": {"K": {"Vzz_1e21_V_per_m2": 1.44, "asymmetry": 0.22, "isotope": "39K", "quadrupole_coupling_size_MHz": 2.1, "highest_NQR_line_MHz": 1.06}, "Ti": {"Vzz_1e21_V_per_m2": 1.06, "asymmetry": 0.09, "Vzz_axis": "at 90° to its shortest bond (to Po)", "isotope": "49Ti", "quadrupole_coupling_size_MHz": 6.35, "highest_NQR_line_MHz": 1.36}, "Po1": {"Vzz_1e21_V_per_m2": -7.37, "asymmetry": 0.33}, "Po2": {"Vzz_1e21_V_per_m2": 18.4, "asymmetry": 0.9}}}, "structure": {"cell": {"a": 12.71, "b": 9.389, "c": 7.713, "beta": 97.28}, "sites": [["K", "8f", 0.1544, 0.179, 0.1791], ["Ti", "4e", 0, 0.586, 0.25], ["Po", "4e", 0, 0.867, 0.25], ["Po", "8f", 0.149, 0.4583, 0.4968]], "relaxed_in": "r²SCAN+rVV10", "starting_structure": "a guess, made by putting other elements into another crystal's structure, with its cell estimated from like compounds, by learned potentials and a fit to DFT's volumes"}, "ground_state": {"method": "r²SCAN+rVV10", "program": "dft", "energy_above_hull_meV_per_atom": 13, "magnetic_order": "none"}, "notes_on_the_results": {"notes": ["Where the asymmetry is near 1, Vzz's sign and axis say little.", "The remaining notes are on the crystal's structure and ground state.", "Another structure of this formula, one built by analogy with a form of K₂ZrTe₃, in space group P2_1/c, lies 13 meV per atom below the crystal."]}, "run_times": {"this_property": ["r²SCAN+rVV10 single point with electric field gradients (12 atoms, 80 k-points): 9 s on 16 vCPUs (AMD EPYC)."]}}